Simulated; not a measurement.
{"formula": "SnS", "space_group": "Pnma", "property": "relaxed structure and formation energy", "method": {"name": "r²SCAN+rVV10", "program": "our DFT code", "known_error": "On layered crystals in our tests, it missed measured formation enthalpies by 0.08 eV per atom and volumes by 1.9% on average. Its competing phases and elements may have used one too. Put on one zero, their energies agreed within 0.13 meV per atom in nine of ten, but about one magnetic run in fifty ended in another state."}, "notes": ["A learned potential took the relaxation's first steps, and DFT finished it. No distortion of lower symmetry was looked for, except any that an order of spins or orbitals brings, so the crystal may be unstable against one.", "The values with spin–orbit coupling rest on a further run, with no atom moved. All the others leave it out. In our tests on six compounds, our DFT code and VASP differed by 0.01 eV per atom on average in the coupling's effect on the formation energy.", "The hull is built from a list of measured and predicted phases of these elements, in the same method. Most of those were relaxed by a learned potential and then loosely by DFT, which in a few left the potential's cell as it was.", "The formation energy is relative to grey Sn and orthorhombic S₈."], "caution": "Some of these results are doubtful; see the notes after them.", "structure": {"cell": {"a": 11.176, "b": 3.956, "c": 4.444}, "sites": [["Sn", "4c", 0.1186, 0.25, 0.1289], ["S", "4c", 0.3501, 0.25, 0.0154]], "relaxed_in": "r²SCAN+rVV10", "before_relaxation": {"source": "a measured one from the Crystallography Open Database", "space_group": "Pnma", "cell": {"a": 11.2, "b": 3.987, "c": 4.334}, "sites": [["Sn", "4c", 0.1194, 0.25, 0.1198], ["S", "4c", 0.3508, 0.25, 0.0207]]}}, "values": {"formation_energy_eV_per_atom": -0.522, "energy_above_hull_meV_per_atom": 0, "cohesive_energy_eV_per_atom": 3.79, "band_gap_eV": 0.98, "gap_is_direct": false, "least_direct_gap_eV": 1.26, "density_g_per_cm3": 5.1, "volume_Å3_per_atom": 24.56, "magnetic_order": "none", "formation_energy_with_spin_orbit_eV_per_atom": -0.512, "band_gap_with_spin_orbit_eV": 0.96, "least_direct_gap_with_spin_orbit_eV": 1.24, "dimensions_of_bonding": 2, "is_polar": false, "nearest_neighbours_Å": {"Sn–S": 2.64}, "neighbours": {"Sn": "3 S at 2.64 Å [SnS₃ trigonal pyramid]", "S": "3 Sn at 2.64 Å"}, "shortest_distances_of_other_pairs_Å": {"Sn–Sn": 3.5}, "lowest_mixture_of_other_formulas": [{"formula": "Sn2S3", "space_group": "Pnma", "share_of_atoms": 0.833, "formation_energy_eV_per_atom": -0.523, "structure_is_from": "the Materials Project"}, {"formula": "Sn", "share_of_atoms": 0.167}], "energy_above_that_mixture_meV_per_atom": -87}, "measured": ["Measured at an unlisted temperature: a = 11.200 Å, b = 3.987 Å and c = 4.334 Å (Zeitschrift für Kristallographie 148, 295, 1978; COD 8104281). The relaxed volume is 1.5% larger. In the measured cell, the relaxed fractional coordinates put every atom within 0.04 Å of its measured place.", "The measured enthalpy of formation is −0.57 eV per atom, at 298 K, taken here to be of the form with space group Pnma (quoted by Stevanović et al., Physical Review B, 2012).", "Another published value of the enthalpy of formation is −0.52 eV per atom, taken here to be of the form with space group Pnma (quoted by Wang et al., arXiv:1904.12469, 2019).", "The measured band gap is 1.16 eV, an indirect gap, at 20 K, by optical absorption, on a single crystal, taken here to be of the form with space group Pnma (Tołłoczko et al., arXiv:2409.17412, 2024).", "The measured least direct gap is about 1.39 eV, at 27 K, by spectroscopic ellipsometry, on a single crystal (Le et al., arXiv:2007.03449, 2020).", "The measured hole mass is 1 mₑ, along a, at room temperature, by infrared measurements, on a single crystal (quoted by Guo et al., arXiv:1505.02601, 2015). In this crystal's measurements the axes have been renamed where needed, so that they should be the calculated cell's. The papers may name them otherwise.", "The measured bulk modulus is 36.6 GPa, by x-ray diffraction under pressure, on a powder (Ehm et al., Journal of Physics: Condensed Matter, 2004).", "The measured isotropic shear modulus is 23.1 GPa, at room temperature, from the speeds of sound, on a sintered polycrystal (Pathak et al., Journal of Materials Chemistry A, 2026).", "The measured isotropic Poisson's ratio is 0.251, at room temperature, from the speeds of sound, on a sintered polycrystal (Pathak et al., Journal of Materials Chemistry A, 2026).", "The measured heat capacity is 24.65 J/(K·mol of atoms), at 298.15 K, from a thermochemical table (quoted by the CRC Handbook of Chemistry and Physics, 2000).", "The measured standard entropy is 38.5 J/(K·mol of atoms), at 298.15 K, from a thermochemical table (quoted by the CRC Handbook of Chemistry and Physics, 2000).", "The measured thermal conductivity of the lattice is 2.42 W/(m K), a mean over the three axes, at 300 K, by the light flash method, on single crystals (Lanigan-Atkins et al., Nature Communications, 2020).", "The measured isomer shift of its Sn atoms is 3.3 mm/s, against BaSnO₃, at 80 K, by Mössbauer spectroscopy (Adouby, thesis, 1998).", "The measured quadrupole splitting of its Sn atoms is 0.91 mm/s, at 80 K, by Mössbauer spectroscopy (Adouby, thesis, 1998).", "A measured enthalpy of formation is usually for about 298 K, and from the elements in their standard states. It includes zero-point motion and the heat that the compound and its elements take up from 0 K, which a calculated formation energy leaves out.", "A measured gap includes the effects of vibrations and of spin–orbit coupling, which usually narrow it, and an optical one is lower again by the exciton's binding. Where the gap is indirect, a value that isn't said to be direct or indirect may be the lowest direct gap.", "Measured: band gap 1.1 eV.", "Measured: band gap 1.05 eV (alpha-SnS, orthorhombic Pnma).", "Measured: band gap 1.06 eV (single crystal, XPS and inverse photoemission).", "Measured: cohesive energy 682 kJ/mol (heats of formation).", "Measured: density 5.197 g/cm³ (herzenbergite, calculated from X-ray cell).", "Measured: density 5.197 g/cm³ (herzenbergite, calculated from cell, X-ray).", "Measured: density 5.08 g/cm³ (orthorhombic).", "Measured: formation enthalpy -100 kJ/mol, or -0.518 eV/atom (298 K).", "Measured: formation enthalpy -24 kcal/mol (298 K).", "Measured: formation enthalpy -100 kJ/mol (298 K).", "Measured: smallest direct gap 1.3 eV (orthorhombic).", "Measured: smallest direct gap 1.3 eV (orthorhombic, approximate).", "Measured: volume 24.54 Å³/atom (diffraction).", "Measured: volume 24.19 Å³/atom (diffraction)."], "notes_on_the_results": {"notes": ["Through its 3 S, Sn shares corners with 6 Sn (Sn–S–Sn 97 to 105°).", "The strongest bonds, judged by their lengths, form layers, and the shortest contact between those is Sn–S at 3.39 Å.", "Another structure of this formula, one from the Materials Project in space group Cmcm, lies 23 meV per atom above the crystal.", "The relaxed crystal is itself among the listed phases, one from the Materials Project, and the Materials Project or the COD lists a sample in its space group.", "No moments survive from a start with parallel spins.", "The band gap is indirect, from a point near k = (0, 0, 0.46) to a point near k = (0, 0.32, 0). The least direct gap lies at a point near k = (0, 0.31, 0). Here k is in the reciprocal axes of the conventional cell.", "At its size, the gap in r²SCAN+rVV10 is typically 20 to 40% too narrow, by our tests, and can be under half the real one."]}, "run_times": {"relaxation_and_ground_state": ["Our DFT code, r²SCAN+rVV10 single point, 2 runs (8 atoms): 5 s (32 k-points) and 6 s (50 k-points, spin-polarised) on 4 vCPUs.", "Our DFT code, r²SCAN+rVV10 relaxation, 2 runs (8 atoms, 9 steps): 12 s (50 k-points) and 20 s (210 k-points) on 4 vCPUs.", "Our DFT code, r²SCAN+rVV10 single point with band energies, 4 runs (8 atoms, 50 k-points): from 5 s (bands at 25 k-points) to 9 s (bands at 91 k-points) on 4 vCPUs (AMD EPYC), summing to 25 s.", "Our DFT code, r²SCAN+rVV10+SOC single point with band energies (8 atoms, 32 k-points, bands at 15 k-points): 31 s on 4 vCPUs (AMD EPYC 7R43).", "Together these used 6.6 vCPU-minutes."]}}